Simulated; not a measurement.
{"formula": "C4H14CdCl4N2", "space_group": "P2_1/c", "property": "Seebeck coefficient against doping and temperature", "of": {"carriers": "holes"}, "method": {"name": "Boltzmann equation at a constant relaxation time, on HSE06's bands with spin–orbit coupling, as our own script fitted them to its levels and r²SCAN's", "program": "The DFT code and BoltzTraP2 26.3.1", "known_error": "In our only tests with gaps over 1 eV in r²SCAN, on three oxides and TiCoSb, whose gaps reach 2.2 eV, it fell short of all 14 measured coefficients, typically by a third. Our checks add no k-points between the lines that a note describes, so a value can occasionally be off by several times what they show, above all where many bands cross near an edge, as in a supercell."}, "notes": ["Each mass is that of one parabolic band with as many holes and the same conductivity or Seebeck coefficient.", "The values without an axis are for grains of all orientations side by side. In so low a symmetry the axes are the conductivity's principal ones, which are found anew at each doping and temperature.", "While one sign of carrier conducts, the coefficient depends on how the relaxation time changes with energy, and not on its length. The second set of values has scattering in proportion to the density of states, which in doped crystals missed measurements by more, nearly always falling short, and sometimes had the wrong sign.", "The highest power factor is sought among the dopings of 10¹⁷ to 10²¹ per cm³ that give the coefficient the carriers' own sign, and leave the Fermi level within 0.5 eV of the gap.", "Doping only moves the Fermi level in the static crystal's bands, which is crude at 10²¹ per cm³. Phonon drag and polarons are left out, and whether the crystal can be so doped or so heated isn't calculated.", "The remaining notes are on the crystal's structure and ground state.", "The gap in r²SCAN+rVV10 is typically 20 to 30% too narrow, by our tests."], "values": {"net_doping_per_cm3": [1e+18, 1e+19, 1e+20, 1e+21], "seebeck_coefficient_microvolt_per_K": {"300 K": [715, 517, 321, 129], "600 K": [761, 563, 364, 161], "900 K": [779, 581, 382, 179]}, "seebeck_coefficient_with_scattering_by_density_of_states_microvolt_per_K": {"300 K": [653, 456, 268, 134], "600 K": [763, 565, 368, 179], "900 K": [788, 589, 391, 190]}, "seebeck_coefficient_by_axis_microvolt_per_K": {"best conducting": {"300 K": [717, 519, 323, 137], "600 K": [769, 570, 371, 167], "900 K": [784, 586, 387, 182]}, "second": {"300 K": [726, 528, 331, 132], "600 K": [763, 564, 365, 162], "900 K": [780, 582, 383, 180]}, "third": {"300 K": [666, 468, 271, 69], "600 K": [706, 508, 308, 100], "900 K": [733, 534, 335, 132]}}, "conductivity_over_relaxation_time_1e18_per_ohm_m_s": {"300 K": [0.0082, 0.082, 0.81, 7.6], "600 K": [0.0069, 0.069, 0.68, 6.4], "900 K": [0.0057, 0.057, 0.57, 5.3]}, "conductivity_over_relaxation_time_by_axis_1e18_per_ohm_m_s": {"best conducting": {"300 K": [0.011, 0.11, 1.1, 10], "600 K": [0.0097, 0.097, 0.96, 9.2], "900 K": [0.0083, 0.083, 0.82, 7.7]}, "second": {"300 K": [0.011, 0.11, 1.1, 10], "600 K": [0.0095, 0.095, 0.94, 8.8], "900 K": [0.0079, 0.079, 0.79, 7.3]}, "third": {"300 K": [0.0028, 0.028, 0.27, 1.9], "600 K": [0.0016, 0.016, 0.15, 1.1], "900 K": [0.001, 0.01, 0.099, 0.78]}}, "fermi_level_below_the_valence_band_top_eV": {"300 K": [-0.14, -0.08, -0.02, 0.06], "600 K": [-0.35, -0.23, -0.11, 0.03], "900 K": [-0.56, -0.39, -0.21, -0.01]}, "conductivity_mass_in_electron_masses": {"300 K": [3.5, 3.5, 3.5, 3.7], "600 K": [4.1, 4.1, 4.1, 4.4], "900 K": [4.9, 4.9, 4.9, 5.3]}, "seebeck_mass_in_electron_masses": {"300 K": [5.6, 5.6, 5.6, 4.9], "600 K": [4.0, 4.0, 3.9, 3.4], "900 K": [3.1, 3.0, 3.0, 2.6]}, "highest_power_factor_over_relaxation_time_1e10_W_per_m_K2_s": {"300 K": 14, "600 K": 17, "900 K": 17}, "doping_at_that_power_factor_per_cm3": {"300 K": 6e+20, "600 K": 7e+20, "900 K": 8e+20}, "seebeck_coefficient_at_that_power_factor_microvolt_per_K": {"300 K": 174, "600 K": 189, "900 K": 196}, "gap_of_these_bands_eV": 4.88}, "structure": {"cell": {"a": 9.315, "b": 7.538, "c": 7.639, "beta": 102.44}, "sites": [["N", "4e", 0.2275, 0.0337, 0.567], ["H", "4e", 0.1587, 0.4626, 0.1552], ["H", "4e", 0.1696, -0.0228, 0.4502], ["H", "4e", 0.2512, 0.165, 0.5439], ["H", "4e", 0.3197, 0.7051, 0.168], ["H", "4e", 0.4135, 0.5145, 0.2701], ["H", "4e", 0.4041, 0.6405, 0.8864], ["H", "4e", 0.4532, 0.1864, 0.4281], ["Cd", "2a", 0, 0, 0], ["C", "4e", 0.3608, 0.5746, 0.1426], ["C", "4e", 0.4637, 0.5877, 0.0149], ["Cl", "4e", 0.0361, 0.7384, 0.7678], ["Cl", "4e", 0.2735, 0.0519, 0.0604]], "relaxed_in": "r²SCAN+rVV10", "starting_structure": "a measured one from the Crystallography Open Database"}, "ground_state": {"method": "r²SCAN+rVV10", "program": "dft", "energy_above_hull_meV_per_atom": 48, "magnetic_order": "none"}, "notes_on_the_results": {"notes": ["The bands are r²SCAN's, corrected by a fit to HSE06's own levels at 35 k-points. Near the edges the fit misses a point that is left out of it by about 4 meV, on average.", "The bands have a gap of 4.88 eV, against a gap of 4.14 eV in r²SCAN with spin–orbit coupling.", "Within 0.3 eV of their top, the valence bands have maxima at the zone-boundary point k = (0.5, 0, 0) (one valley), at the zone-boundary point k = (0.5, 0.5, −0.5) (one valley, 0.05 eV lower) and at Γ (one valley, 0.26 eV lower). Here k is in the reciprocal axes of the conventional cell. Valleys with a barrier of under 15 meV between them count as one. Where two bands cross, the interpolation can make the crossing look like a valley.", "The sums count the calculated bands' states within 1.2 eV of the band edges, with BoltzTraP2's limit on the Fermi function's argument (fd._FD_XMAX) set to 60. For the second set, our script finds the mean squared velocity at each energy in bins of 0.005 meV, on up to eight randomly shifted k-meshes.", "BoltzTraP2 interpolated the bands from 944 k-points that symmetry leaves distinct, and misses further points near the edges by about 1 meV. The crystal's lattice planes lie up to 9.1 Å apart, so each k-point near a band edge was put on a line of 16 across the zone, at right angles to those planes. As a check, the sums were repeated with lines of half as many, and with a Fourier series that is smoother from one line to the next, each time with other random shifts. That changes the given tables of Seebeck coefficients and conductivities by 4% or less, with a coefficient's size taken as at least 86 μV/K and at most 500."]}, "run_times": {"this_property": ["r²SCAN single point, 2 runs (50 atoms): 8 s (3×3×3 k-mesh) and 12 s (80 k-points) on 16 vCPUs (AMD EPYC).", "r²SCAN single point with band energies, 2 runs (50 atoms, 3×3×3 k-mesh): 14 s (bands at 35 k-points) and 20 s (bands at 73 k-points) on 16 vCPUs (AMD EPYC).", "r²SCAN+SOC single point with band energies, 7 runs (50 atoms, 3×3×3 k-mesh): from 29 s (bands at 5 k-points) to 73 s (bands at 68 k-points) on 16 vCPUs, summing to 5.4 min.", "Gaussian-process model of a hybrid's correction to the bands, 3 runs: 1 to 2 s each on 4 vCPUs (AMD EPYC), summing to 5 s.", "HSE06+SOC single point with band energies, 3 runs (50 atoms, 8 k-points, light settings): from 78 s to 3.6 min (both of those: bands at 9 k-points) on 32 vCPUs, summing to 7.0 min.", "r²SCAN+SOC single point with band energies, 9 runs (50 atoms, 3×3×3 k-mesh): from 86 s to 8.2 min (both of those: bands at 84 k-points) on 16 vCPUs (Intel Xeon), summing to 25 min.", "BoltzTraP2, band interpolation and Boltzmann transport, 3 runs (50 atoms, 18 bands): from 43 s (944 irreducible k-points) to 45 s (478 irreducible k-points) on 4 vCPUs (AMD EPYC), summing to 2.2 min.", "BoltzTraP2, band interpolation and search for valleys (50 atoms, 18 bands, 196 irreducible k-points): 5 s on 4 vCPUs (AMD EPYC).", "Together these used 12 vCPU-hours."]}}